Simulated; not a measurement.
{"formula": "Ag2ZnSnS4", "space_group": "I-42m", "property": "point defect", "of": {"defect": "Ni on Sn's site"}, "method": {"name": "DD-RSH-CAM supercell at one k-point, with the atoms held where r²SCAN left them after a search in PBEsol, and corrected for its size", "program": "VASP 6.6.1, with our DFT code for the band gap and the permittivities, and pydefect 0.10.1 for the correction", "known_error": "Only four levels of V to Ni in semiconductors were checked, which were 0.5 eV from measured ones on average and up to 1.2."}, "notes": ["Charges from +2 to −4 were calculated, in a supercell of 48 atoms whose images lie 10.6 Å apart. There, at one mean-value k-point, away from Γ, VASP relaxed 31 defect structures with PBEsol, and then, with r²SCAN, the best at each charge that the defect held. A relaxation stops, often at its first step in the second functional, once it is predicted to gain under 4 meV more in the first or 8 meV in the second, and that gain is counted. One that runs out of steps may have up to 50 meV left. The size correction (after Kumagai and Oba) uses a static permittivity of 8.8 to 10.3 by axis.", "Where Ni has a partly filled d or f shell, its levels are less sure, since its structures and spins are r²SCAN's, and a hybrid too can misplace such a shell.", "Only the nearest neighbours are listed, so longer bonds may be left out.", "The remaining notes are on the crystal's structure and ground state.", "A real form can lie above another if it is made at high pressure or temperature. DFT can also misrank two forms, as r²SCAN puts rutile above anatase, and hcp Co above bcc.", "r²SCAN puts Cu's and Ag's filled d levels too high, so such a compound's gap is typically 0.6 to 1.1 eV too narrow, and can close."], "caution": "Some of these results are doubtful; see the notes after them.", "structure": {"cell": {"a": 5.482, "c": 12.202}, "sites": [["Ag", "4d", 0, 0.5, 0.25], ["Zn", "2a", 0, 0, 0], ["Sn", "2b", 0, 0, 0.5], ["S", "8i", 0.2442, 0.2442, 0.1145]], "relaxed_in": "r²SCAN", "starting_structure": "a calculated one from the Materials Project"}, "values": {"host_band_gap_eV": 1.77, "stable_charges": [1, 0, -1, -2], "transition_levels": [{"charges": "+1/0", "above_valence_band_eV": 0.08, "below_conduction_band_eV": 1.69}, {"charges": "0/-1", "above_valence_band_eV": 0.61, "below_conduction_band_eV": 1.17}, {"charges": "-1/-2", "above_valence_band_eV": 0.88, "below_conduction_band_eV": 0.89}]}, "ground_state": {"method": "r²SCAN", "program": "our DFT code", "energy_above_hull_meV_per_atom": 20, "magnetic_order": "none"}, "notes_on_the_results": {"notes": ["VASP then ran DD-RSH-CAM on five of the defect's structures and on the perfect cell, with the atoms held. Those are the states that were stable in r²SCAN or might become so, and the hybrid hasn't tested any other charge. The valence-band top is the perfect cell's highest level, moved by r²SCAN's step from its k-point to the true top, and the gap of 1.8 eV is DD-RSH-CAM's by our DFT code. These values leave out spin–orbit coupling, which narrows the ground state's gap by 0.02 eV. DD-RSH-CAM's share of exact exchange falls from 100% at short range to 14% at long range, which is the inverse of the crystal's electronic permittivity, and is half way between at 0.4 Å.", "As the Fermi level rises through the gap, the defect's charge goes from +1 to 0, then −1, then −2. (+1/0) lies 0.08 eV above the valence-band top and 1.69 eV below the conduction-band bottom. (0/−1) lies 0.61 eV above the valence-band top and 1.17 eV below the conduction-band bottom. (−1/−2) lies 0.88 eV above the valence-band top and 0.89 eV below the conduction-band bottom.", "Counting from the valence-band top, the study from r²SCAN's energies, in HSE06's gap of 1.3 eV, has (+1/0) at 0.27 eV; (0/−1) at 0.68 eV. That puts (+1/0) 1.07 eV and (0/−1) 0.66 eV below HSE06's conduction-band bottom.", "At a charge of −2, with two unpaired electrons and 95% of the atoms' spin on one Ni, it has 4 S at 2.27 Å, where Sn had 4 S at 2.43 Å. At a charge of −1, with three unpaired electrons and 68% of the atoms' spin on one Ni, it has 4 S at 2.23 Å, where Sn had 4 S at 2.43 Å. At a charge of 0, with four unpaired electrons and 53% of the atoms' spin on one Ni, it has 4 S at 2.22 Å, where Sn had 4 S at 2.43 Å. At a charge of +1, with three unpaired electrons and 49% of the atoms' spin on one Ni, it has 4 S at 2.19 to 2.22 Å, where Sn had 4 S at 2.43 Å.", "At a charge of +2, DD-RSH-CAM leaves a force of 2.0 eV/Å, net of any in the perfect cell, on an atom of a localised state that misses being stable by 0.35 eV, so that state might gain up to some tenths of an eV by relaxing.", "The level (+1/0) lies so near the valence-band top that the charge +1 may not be stable.", "The remaining notes are on the crystal's structure and ground state.", "The crystal lies 20 meV per atom above another structure of this formula, one from Alexandria in space group I-4."]}, "run_times": {"this_property": ["Our DFT code, r²SCAN DFPT permittivity and Born charges with their ground state (8 atoms, 200 k-points, 600-point k-mesh for the density and further k-points of its own for the field's response): 2.7 min on 4 vCPUs (AMD EPYC 9R45).", "Our DFT code, RPA@r²SCAN dielectric matrix at one q-point with its ground state (8 atoms, 4 k-points, 765 empty bands, 150 eV screening cutoff): 13 s on 16 vCPUs (AMD EPYC).", "Our DFT code, DD-RSH-CAM single point (8 atoms, 75 k-points): 32 s on 16 vCPUs (AMD EPYC).", "Our DFT code, DD-RSH-CAM's screened stand-in single point with band energies (8 atoms, 75 k-points, bands at 1 k-point): 46 s on 16 vCPUs (AMD EPYC).", "Our DFT code, HSE06 single point with band energies (8 atoms, 75 k-points, bands at 1 k-point): 33 s on 16 vCPUs (AMD EPYC).", "Our DFT code, r²SCAN single point with band energies (8 atoms, 147 k-points, bands at 4 k-points): 6 s on 4 vCPUs (AMD EPYC).", "Our DFT code, r²SCAN DFPT Γ-point phonons, permittivity and Born charges with their ground state (8 atoms, 200 k-points, 600-point k-mesh for the density and further k-points of its own for the field's response): 5.3 min on 4 vCPUs (Intel Xeon 6975P-C).", "pydefect, finite-size charge corrections, 38 runs: 2 to 3 s each on 4 vCPUs (AMD EPYC), summing to 92 s.", "Its runs, timed or not, include those on the perfect crystal, and the semilocal search for the defect's structures."]}}